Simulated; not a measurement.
{"formula": "NaH3", "space_group": "C2/m", "property": "refractive index and optical absorption", "method": {"name": "r²SCAN+rVV10 by independent particles, moved to HSE06's gap, without excitons, local fields, phonons or spin–orbit coupling", "program": "dft", "known_error": "In our tests on 54 crystals with direct gaps over 1.2 eV, it missed the refractive index measured below the gap by 3% on average, while Abbe numbers were about a quarter too high, and absorption near the edge was often only half the measured."}, "notes": ["The onsets share the error of HSE06's gap. In our tests on 150 semiconductors to which it gave 1 to 4 eV, HSE06 missed the measured gap by 0.3 eV on average, and was up to about 1 eV too narrow in ionic ones.", "Coordinates of k are in the reciprocal axes of the conventional cell.", "The remaining notes are on the crystal's structure and ground state.", "The gap in r²SCAN+rVV10 is typically 20 to 30% too narrow, by our tests."], "values": {"refractive_index_at_long_wavelengths": 1.46, "electronic_permittivity": 2.14, "refractive_index_at_589_nm": 1.49, "refractive_index_at_589_nm_by_polarisation": {"along b": 1.45, "at 34° from a": 1.48, "at 47° from c": 1.55}, "birefringence_at_long_wavelengths": 0.093, "birefringence_at_589_nm": 0.104, "abbe_number": 21, "onset_of_direct_absorption_at_1_per_μm_eV": 4.95, "onset_above_band_gap_eV": 1.01, "onset_of_direct_absorption_at_10_per_μm_eV": 5.33, "direct_absorption_at_589_nm_per_μm": 0, "efficiency_of_an_ideal_solar_cell_0.5_μm_thick_by_direct_absorption_percent": 0.0}, "structure": {"cell": {"a": 4.526, "b": 4.547, "c": 5.31, "beta": 103.24}, "sites": [["Na", "2a", 0, 0, 0], ["H", "2b", 0, 0.5, 0], ["H", "4i", 0.0825, 0, 0.5335]], "relaxed_in": "r²SCAN+rVV10", "starting_structure": "a calculated one from the Alexandria database"}, "ground_state": {"method": "r²SCAN+rVV10", "program": "dft", "energy_above_hull_meV_per_atom": 68, "magnetic_order": "none"}, "notes_on_the_results": {"notes": ["Every transition is moved up by 0.74 eV, which makes the least direct gap 4.95 eV, as in HSE06. The band gap in HSE06 is 3.94 eV, and without phonons nothing is absorbed between the two.", "The transition across r²SCAN+rVV10's least direct gap, at the zone-boundary point k = (0.5, 0.5, −0.5), is allowed: its Kane energy 2|p|²/m is 1.47 eV, as a mean over polarisations.", "Some polarisation reaches 1 per μm at 4.95 eV, and at 5.44 eV all of them do, a spread of 0.49 eV. The first polarisation lies at 4° from c and the last perpendicular to the bc plane, 86° apart.", "Up to 12 eV, the mean ε₂, smoothed by 0.1 eV, has a peak of 4.2 at 7.0 eV.", "The remaining notes are on the crystal's structure and ground state.", "The crystal's relaxation began in space group P2_1/m with 8 atoms in the primitive cell, and ended within 0.03 Å of the higher symmetry of space group C2/m."]}, "run_times": {"this_property": ["HSE06 single point with band energies (4 atoms, 96 k-points, bands at 3 k-points): 4 s on 16 vCPUs (Intel Xeon).", "r²SCAN+rVV10 single point with independent-particle optics (4 atoms, 288 k-points, 72-point k-mesh for the optics, 19 bands, k·p interpolation between the k-points): 18 s on 4 vCPUs (Intel Xeon).", "r²SCAN+rVV10 single point with independent-particle optics (4 atoms, 288 k-points, 1 k-point for the optics, 8 empty bands): 6 s on 4 vCPUs (Intel Xeon).", "Together these used 2.7 vCPU-minutes."]}}